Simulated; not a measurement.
{"film": "amorphous In–Ga–Zn oxide (In:Ga:Zn = 5:1:6)", "defect": "one added H", "method": "Plane-wave PAW DFT in VASP 6.6.1, with the potentials In_d, Ga_d_GW, Zn, O and H, at 450 eV, in a periodic amorphous cell of about 72 metal atoms, made self-consistent at the one k-point (¼, ¼, ¼). Each run begins with a rough one in PBEsol, which in a charged cell gives a BRMIX warning, as it starts from neutral atoms. Every run is a single point at a structure that r²SCAN relaxed in our DFT code, in a cell that a learned potential had quenched. A defect's structure is a minimum from a search about one site. It needn't be the lowest there, nor its charge the stable one. The cell has one defect for about 100 O, and a uniform background cancels any charge. Its O are matched to the perfect film's by the least movement, which also names any vacant site, and a distance from the defect is from the nearest of that site and its H. r²SCAN and LAK are meta-GGAs, and HSE06 is a screened hybrid. A shift is a core electron's binding energy, as XPS sees it, less its element's mean in the perfect cell. An initial-state shift has no hole, and is that of the depth of r²SCAN's 1s level, for the metals too. A shift with the hole comes from the cost in total energy of taking an electron from one atom's O 1s, In 3d, Ga 2p or Zn 2p shell and out of the cell, while the valence electrons relax, without spin, and the atoms and the other core electrons are held. That cost less the 1s level's depth is set against its mean over eight O, or two atoms of that metal, drawn at random from the perfect cell, and the difference is added to the initial-state shift. A defect's cell is aligned with the perfect one on the levels of the half of the atoms that lie furthest from the defect. The atoms described are any hydroxyl's O, the nearest metal to any H on metal and, where electrons are trapped, the nearby metal or pair of metals whose spheres gain most s electrons in r²SCAN. Beside an H, those must also match the metals that hold the electrons in our DFT code. If that leaves no O or no metal, the most changed one is added, which is that within 4 Å whose 1s level the defect moves most, up or down. In, Ga and Zn count as bonded to O within 2.65, 2.35 and 2.5 Å, and to H within 2.45, 2.2 and 2.25, and H to O within 1.3.", "film's_making": "The film is modelled by 7 cubic, periodic and stoichiometric cells of 162 atoms, with no surface and no hydrogen of their own. A learned potential cooled each from a melt, at 10 K/ps from 1,900 to 700 K, at no pressure. 1 more of this film's cells was dropped for beginning to crystallise. r²SCAN relaxed the cells to zero pressure, though a cube keeps a shear stress of about 1 GPa, and aged them: it put a vacancy (neutral, and +2) or a proton at each O, or a hydride beside each metal atom, relaxed, undid that and relaxed again, and kept any form that was over 0.04 eV lower with no O–O or metal–metal bond. A wider search can still find lower ones. A sputtered or ALD film isn't made so, and its structure may differ.", "known_errors": "An initial-state shift can have the wrong sign beside a defect: in our first 450 or so defects, r²SCAN's hole added 0.4 to 1.0 eV at a hydroxyl, and took 0.3 to 1.0 eV from a metal with trapped electrons, 0.2 ± 0.1 from a hydride's metal and 0.1 ± 0.2 from an O beside a vacancy. Beside a charged defect that was alone, with no free carriers, the shifts would be roughly 0.2 eV higher for each positive charge and lower for each negative one, which can be 100% of them, and that isn't added. The few drawn atoms leave the zero of the shifts with a hole unsure by about 0.04 eV, or 8% of a shift of 0.5 eV. In five defects' cells, a cutoff of 600 eV or four k-points moved r²SCAN's shifts by at most 0.01 eV, or 2% of their mean size. Between gases, such shifts were within about 5% of those of PySCF with all electrons, though each metal had only two or three gases. No larger cell was tried, and no second code has repeated a film.", "lab_check": "Against hydroxyls' measured O 1s shifts in eight crystalline hydroxides and oxyhydroxides, r²SCAN's were 14% (0.16 eV) off on average, mostly too small, which passes our bar of 25%. LAK's and HSE06's were 12% off. In amorphous InGaZnO₄, ZnGa₂O₄ and ZnAl₂O₄, seven separations of O 1s from a metal's line, less the same in that metal's own oxide, were 92% (0.23 eV) off in r²SCAN, which misses that bar, though the sources themselves scatter by 0.1 to 0.3 eV. The shifts of metal–metal bonds in GaSe and InSe had the right sign and were 33% too small, but are too few for a test. No shift at a vacancy or a hydride was checked.", "series": "XPS shifts: added H atoms in amorphous In–Ga–Zn oxide (In:Ga:Zn = 5:1:6)", "cell": {"name": "cell 4, site 151", "atoms_with_no_defect": "In30 Ga6 Zn36 O90", "side_Å": 12.75, "film's_density_g/cm³": 6.14}, "charge": "−1", "hydrogen_is": "H on metal", "atoms_within_4_Å_of_the_defect_or_described_below,_by_their_numbers_in_this_cell,_xyz_in_Å": "H 162: 0.00 0.00 0.00; Zn 50: -1.46 0.47 1.05; In 2: 1.96 -0.23 -0.12; In 9: -1.19 -0.46 -1.82; O 92: 1.08 -1.10 -1.89; O 109: -0.11 1.69 1.93; O 108: -2.50 0.57 -0.59; O 151: -1.10 -2.36 -0.78; O 103: -1.28 -1.14 2.20; O 113: 2.07 1.83 -0.50; O 102: 2.04 -0.25 1.98; O 118: -0.57 1.85 -2.49; Zn 36: 1.19 2.73 1.10; Ga 30: 0.49 -2.87 -1.55; In 11: 0.32 0.04 3.29; Zn 39: 0.87 2.85 -1.62; In 29: -1.26 -2.95 1.18; Zn 68: -2.24 2.31 -1.71; O 156: -2.88 1.67 1.94; Zn 52: 1.60 -0.51 -3.62", "about_this_form": ["This form came from a search for H on metal, which usually isn't the lowest at this charge: in r²SCAN a hydroxyl beside a metal–metal bond is often lower."], "atoms": [{"line": "O 1s of atom 92", "is": "the most changed O within 4 Å", "neighbours_(and_how_many_O_each_metal_has)": "Ga at 1.89 Å (4 O), Zn at 1.90 Å (4 O), In at 2.17 Å (4 O), In at 2.36 Å (6 O)", "from_the_defect_Å": 2.44, "in_the_perfect_film": "Ga at 1.92 Å (4 O), Zn at 1.96 Å (5 O), In at 2.12 Å (4 O), In at 2.40 Å (6 O)", "moved_from_there_Å": 0.29, "initial-state_shift_in_r²SCAN_eV": 0.55, "of_which_the_change_from_the_perfect_film_eV": -0.46, "shift_with_the_hole_eV": {"r²SCAN": 0.65, "LAK": 0.67, "HSE06": 0.68}}, {"line": "Zn 2p of atom 50", "is": "the nearest metal to an H on metal", "neighbours": "O at 1.95, 1.99, 2.01 and 2.06 Å; H at 1.86 Å; nearest metal Zn at 2.85 Å", "from_the_defect_Å": 1.86, "in_the_perfect_film": "O at 1.90, 1.92, 2.00 and 2.01 Å; nearest metal Zn at 2.80 Å", "moved_from_there_Å": 0.29, "initial-state_shift_in_r²SCAN_eV": 0.04, "of_which_the_change_from_the_perfect_film_eV": -0.18, "shift_with_the_hole_eV": {"r²SCAN": -0.16, "LAK": -0.21, "HSE06": -0.18}}], "other_atoms_within_4_Å": {"columns": "the atom (and its neighbours), its distance from the defect in Å, its initial-state shift in r²SCAN, and the change in that from the perfect film, in eV", "rows": ["In 2 (4 O and 1 H, was 4 O) 1.98 0.29 -0.28", "In 9 (6 O and 1 H, was 6 O) 2.23 0.45 -0.08", "O 109 (InZn3) 2.57 0.05 -0.20", "O 108 (In2Zn2) 2.63 0.04 -0.31", "O 151 (In2Ga) 2.72 0.10 -0.16", "O 103 (In2Zn2) 2.79 0.02 -0.17", "O 113 (InZn3) 2.81 0.18 -0.16", "O 102 (In3Zn) 2.85 0.00 -0.25", "O 118 (In2Zn2) 3.15 0.25 0.05", "Zn 36 (4 O) 3.18 0.25 -0.10", "Ga 30 (4 O) 3.29 0.01 -0.20", "In 11 (6 O) 3.30 -0.30 -0.08", "Zn 39 (4 O) 3.39 0.17 -0.02", "In 29 (4 O) 3.42 -0.10 -0.07", "Zn 68 (4 O) 3.64 0.21 -0.10", "O 156 (InZn3) 3.86 -0.16 -0.13", "Zn 52 (4 O, was 5 O) 3.99 -0.02 -0.14"]}, "initial-state_shifts_in_r²SCAN_of_the_cell's_90_O": {"mean_change_from_the_perfect_film_of_the_9_within_4_Å_eV": -0.2, "greatest_eV": {"here": 0.68, "at_the_same_sites_in_the_perfect_film": 1.01}, "number_over_+0.8_eV": {"here": 0, "at_the_same_sites_in_the_perfect_film": 1}}, "rough_addition_to_the_shifts_beside_the_defect_if_it_were_alone,_with_no_background_or_free_carriers,_as_a_point_charge_in_the_film's_calculated_static_permittivity_eV": -0.19, "mean_seconds_for_one_hole_on_16_vCPUs,_with_the_last_two_starting_from_r²SCAN's_orbitals": {"the start in PBEsol": 238, "r²SCAN": 354, "LAK": 394, "HSE06": 2404}, "run_times": ["r²SCAN ground state, with core levels and field gradients, in VASP, 2 runs (162 to 163 atoms): 558 to 670 s each on 16 vCPUs (AMD EPYC).", "single points with a core hole in r²SCAN, then LAK, then HSE06, in VASP, 2 runs (163 atoms): 3,247 to 3,535 s each on 16 vCPUs (Intel Xeon).", "LAK ground state, with core levels and field gradients, in VASP (163 atoms): 764 s on 16 vCPUs (AMD EPYC).", "HSE06 ground state, with core levels and field gradients, in VASP (163 atoms): 2,990 s on 16 vCPUs (AMD EPYC)."]}